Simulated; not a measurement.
{"formula": "CaAg2SiSe4", "space_group": "I222", "property": "large polarons", "method": {"name": "r²SCAN+rVV10, by Fröhlich's model and Feynman's solution of it, from the band masses, the Born charges and the vibrations at Γ, with the response to a field in r²SCAN", "program": "dft", "known_error": "In our tests on six simple semiconductors and halides, the electrons' coupling lay within 20% of the value that follows from measurements in five (listed by Devreese, arXiv:cond-mat/0004497) and was half of it in CuCl (whose measured phonon we took from memory), and holes, edges of d or f bands and compounds of Pb, Bi or Po weren't tested."}, "notes": ["Spin–orbit coupling is left out. Where an edge is made of the levels of Se, other than s levels, it can change that carrier's mass severalfold, and the other values change with the mass.", "Masses are in electron masses, at the polar phonons' energy from each band edge, and α is the Fröhlich coupling. The model leaves out short-range forces, which can trap a carrier whatever its α.", "Here k is in the reciprocal vectors of the cell that is given.", "The remaining notes are on the crystal's structure and ground state.", "r²SCAN+rVV10 puts Cu's and Ag's filled d levels too high, so such a compound's gap is typically 0.6 to 1.1 eV too narrow, and can close."], "caution": "Some of these results are doubtful; see the notes after them.", "values": {"electron_frohlich_coupling": 0.998, "electron_polaron_binding_meV": 19, "electron_polaron_mass_m_e": 0.26, "hole_frohlich_coupling": 1.23, "hole_polaron_binding_meV": 24, "hole_polaron_mass_m_e": 0.41, "mean_longitudinal_polar_phonon_meV": 19}, "structure": {"cell": {"a": 7.099, "b": 7.331, "c": 7.322}, "sites": [["Ag", "4g", 0, 0.2983, 0], ["Ca", "2b", 0.5, 0, 0], ["Si", "2c", 0, 0, 0.5], ["Se", "8k", 0.1851, 0.1773, 0.318]], "relaxed_in": "r²SCAN+rVV10", "starting_structure": "a calculated one, made by putting other elements into a structure from the Materials Project or the Crystallography Open Database and relaxing it with the learned potential PET-OMat"}, "ground_state": {"method": "r²SCAN+rVV10", "program": "dft", "energy_above_hull_meV_per_atom": 42, "magnetic_order": "none"}, "notes_on_the_results": {"notes": ["ε∞ is 7.08 and ε₀ is 15.2, and 1/ε∞ − 1/ε₀, as a mean over directions, is 0.0748. The longitudinal polar modes that screen most lie between 10 and 53 meV. One mean stands for them only roughly.", "Electrons, at Γ: the conductivity mass is 0.22, and α uses ⟨√m⟩² = 0.23. Summed over the polar modes, α is 1.00, and with a mean phonon of 19 meV the length √(ħ/2mω) is 29.8 Å. The polaron is bound by 19.2 meV, and its mass is 0.26.", "Holes, at the zone-boundary point k = (0, 1, 0): the conductivity mass is 0.32, and α uses ⟨√m⟩² = 0.35. Summed over the polar modes, α is 1.23, and with a mean phonon of 19 meV the length √(ħ/2mω) is 24.0 Å. The polaron is bound by 23.9 meV, and its mass is 0.41. With the band's anisotropy, the coupling is taken to add to the polaron's mass as α = 1.37 would in a round band. By direction and band, the masses run from about 0.23 to 0.90 or more, so one mass stands for them only roughly.", "With so narrow a calculated gap, ε∞ and a light band's mass can be far off, and the polarons' values with them."]}, "run_times": {"this_property": ["r²SCAN+rVV10 finite-difference Γ-point phonons with their ground state (8 atoms, 108 k-points): 7 s on one H100 GPU.", "r²SCAN DFPT permittivity and Born charges with their ground state (8 atoms, 108 k-points, 500-point k-mesh for the density and further k-points of its own for the field's response): 6.2 min on 4 vCPUs (Intel Xeon Platinum 8259CL).", "r²SCAN+rVV10 single point with band energies, 2 runs (8 atoms, 108 k-points, bands at 56 k-points): 29 to 30 s each on 4 vCPUs (Intel Xeon).", "Together these used 29 vCPU-minutes and 7 s of an H100."]}}